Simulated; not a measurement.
{"formula": "Nb4ZnC3", "space_group": "P6_3/mmc", "property": "orbital make-up of the electronic states", "method": {"name": "r²SCAN, with Löwdin's projections of the states", "program": "our DFT code", "known_error": "In our tests on 61 crystals, our DFT code and VASP agreed within 0.05 eV on a centre and 1 point on a share nine times in ten, but another choice of orbitals often changes a share by 10 to 60% of itself, and typically moves a centre by 0.1 eV, or by 0.3 for an early metal's d and 0.7 for a metal's p."}, "notes": ["Our DFT code projects the states on free atoms' orbitals, made orthogonal by Löwdin's method, and our own script averages over energy, so counts and shares are approximate.", "A shell's centre is the mean energy of the middle 80% of its filled states, over all its element's atoms, and its marks are the means around their 10% and 90% points. Its count includes its share of the bonds, so a formally empty shell has one too.", "In our tests against measurement (in arXiv:1505.05245 and arXiv:2007.11150), r²SCAN put the d states of Zn and Cd 1.6 to 3.2 eV too high.", "Energies are from the Fermi level, and states are counted down to −17 eV. A shell may have gaps between its marks, so its centre is a mean and needn't be a level. Weight in a distant band can pull a mark far out, and the centre too.", "Densities of states are of both spins, and are converged to about 5%, except beside narrow peaks and in dips. Those at the Fermi level are averaged over about 0.1 eV, so beside a steep edge they take in its tail.", "The rest of the states lies in shells that aren't named, such as most elements' outer s, or in no orbital, as between the atoms. Most metals' empty p shells aren't projected on, so their neighbours' counts and shares take in part of that weight."], "structure": {"cell": {"a": 3.147, "c": 24.011}, "sites": [["Nb", "4e", 0, 0, 0.1586], ["Nb", "4f", "1/3", "2/3", 0.0557], ["Zn", "2c", "1/3", "2/3", 0.25], ["C", "2a", 0, 0, 0], ["C", "4f", "1/3", "2/3", 0.6102]], "relaxed_in": "r²SCAN", "starting_structure": "a calculated one from the Open Quantum Materials Database"}, "values": {"filled_shells": {"Nb 4d": {"electrons_per_atom": 4.1, "centre_eV": -3.44, "lower_mark_eV": null, "upper_mark_eV": -0.5}, "Zn 3d": {"electrons_per_atom": 9.9, "centre_eV": -6.62, "lower_mark_eV": -6.8, "upper_mark_eV": -6.3}, "C 2p": {"electrons_per_atom": 3.2, "centre_eV": -4.36, "lower_mark_eV": -6.0, "upper_mark_eV": -2.1}}, "states_at_the_fermi_level_per_eV_per_atom": 0.16, "mean_states_per_eV_per_atom_in_ranges_from_the_fermi_level": {"−1.5 to 0 eV": 0.52, "−0.3 to 0 eV": 0.4, "0 to 0.3 eV": 0.17, "0 to 1.5 eV": 0.34}, "shares_at_the_fermi_level_percent": {"Nb 4d": 79, "C 2p": 7, "Zn 3d": 1, "the rest": 13}, "states_at_the_fermi_level_per_eV_per_atom_of_its_element": {"Nb 4d": 0.25, "Zn 3d": 0.012, "C 2p": 0.029}}, "ground_state": {"method": "r²SCAN", "program": "our DFT code", "energy_above_hull_meV_per_atom": 42, "magnetic_order": "none"}, "notes_on_the_results": {"notes": ["Part of Nb 4d lies far down, among the s bands, which pull its lower mark down to −8.7 eV, so that isn't given as a value.", "Within 1.5 eV of the Fermi level the density of states, per eV and atom and averaged over about 0.1 eV, is highest (0.80) at −0.60 eV. It stays above half of that from −0.83 to −0.18 eV. Within 1.5 eV of the Fermi level it is lowest (0.14) at +0.05 eV."]}, "run_times": {"this_property": ["Our DFT code, r²SCAN single point with density of states (16 atoms, 507 k-points, 1,728-point k-mesh for the density of states): 35 s on 16 vCPUs (Intel Xeon)."]}}